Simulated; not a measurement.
{"formula": "Cu2Au5In", "space_group": "I4/mmm", "property": "plasma frequency and Fermi velocity", "method": {"name": "r²SCAN", "program": "The DFT code and BoltzTraP2 26.3.1", "known_error": "In our tests on 28 metals, its plasma frequencies missed the measured ones by 13% in the median and were mostly too high, most of all in the magnets Fe and FeSn, at 1.7 and 2.6 times the measured."}, "notes": ["BoltzTraP2 interpolated the bands from 2393 irreducible k-points. The sums over the Fermi surface are at 300 K, without spin–orbit coupling. The plasma frequency is Drude's, unscreened. All electrons are taken to have one mean free path λ, which isn't calculated. Correlations that make electrons heavier are left out."], "structure": {"cell": {"a": 5.731, "c": 8.07}, "sites": [["Cu", "4c", 0, 0.5, 0], ["Au", "2a", 0, 0, 0], ["Au", "8f", 0.25, 0.25, 0.25], ["In", "2b", 0, 0, 0.5]], "relaxed_in": "r²SCAN", "starting_structure": "a calculated one from the Alexandria database"}, "values": {"plasma_frequency_eV": 7.15, "rms_fermi_velocity_1e5_m_per_s": 10.8, "resistivity_times_mean_free_path_1e-16_ohm_m2": 10.8, "lowest_plasma_frequency_eV": 7.1, "highest_plasma_frequency_eV": 7.18, "resistivity_times_mean_free_path_along_best_axis_1e-16_ohm_m2": 10.7, "resistivity_times_mean_free_path_along_worst_axis_1e-16_ohm_m2": 11.1}, "ground_state": {"method": "r²SCAN", "program": "dft", "energy_above_hull_meV_per_atom": 49, "magnetic_order": "none"}, "notes_on_the_results": {"notes": ["The plasma frequency is 7.18 eV in the ab plane and 7.10 along c, with a root mean square of 7.15. On their own k-mesh, these sums have 0.28 states per eV and atom at the Fermi level.", "The resistivity times λ is 10.7 × 10⁻¹⁶ Ω m² in the ab plane and 11.1 along c, with a harmonic mean of 10.8."]}, "run_times": {"this_property": ["r²SCAN single point with band energies, 2 runs (8 atoms, 7×7×7 k-mesh): 13 s (bands at 59 k-points) and 20 s (bands at 150 k-points) on 4 vCPUs (AMD EPYC).", "r²SCAN single point with band energies, 9 runs (8 atoms, 7×7×7 k-mesh): from 13 s (bands at 349 k-points) to 17 s (bands at 936 k-points) on 16 vCPUs (AMD EPYC), summing to 2.2 min.", "BoltzTraP2, band interpolation and Boltzmann transport, 5 runs (8 atoms, 4 bands): from 10 s (59 irreducible k-points) to 49 s (2,393 irreducible k-points) on 4 vCPUs (AMD EPYC), summing to 94 s.", "Together these used 44 vCPU-minutes."]}}